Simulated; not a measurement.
{"material": "amorphous B₀.₆Mg₀.₄O₁.₃ on 4H-SiC", "family": "amorphous insulators on GaN and silicon carbide", "design": {"channel": "4H-SiC", "host": "B", "guest": "Mg", "share": 0.4, "nitrogen": 0}, "what": "one periodic stack of amorphous B₀.₆Mg₀.₄O₁.₃ and 4H-SiC(0001), with two interfaces", "formula": "Mg21B32C120H24O81Si120", "method": "Quenched from the melt with the learned potential PET-MAD, and partly relaxed in r²SCAN with the channel's inner planes held. The barriers use this stack's line-up, HSE06 edges for the channel, and dielectric-dependent PBE0 edges for the vibrating glass. The channel is two mirrored halves, whose backs are capped with hydrogen and face each other across a gap.", "check_against_measurements": {"summary": "Barriers for holes were compared with 18 photoemission values from three groups, mostly of simple oxides on GaN. A change of insulator within one group's values was 0.63 eV off, against 1.03 eV for predicting no change, but among the metal oxides alone it was hardly better than predicting no change. Barriers for electrons failed the same check (1.6 eV off, no better than no change), and oxynitrides, the interface's own dipole and the other properties are unchecked.", "properties": {"barrier for holes": {"bar": "missed, with an error in a change of 0.63 eV, where 0.5 was allowed and predicting no change gives 1.03", "least_change_taken_as_resolved": "0.65 eV"}}, "failed": {"barrier for electrons": "an error in a change of 1.63 eV, against a bar of 0.50 and 1.60 for predicting no change"}}, "known_limit": "Against 12 measured cases on GaN and SiC, ten of this method's conduction edges were within about 0.8 eV, as often high as low. MgO's was about 3 eV too low, and that of an oxide of Al and Ti 1.5 eV too high. So a change in the barrier for electrons between insulators was no better than predicting none.", "caveats": ["By our own rule, a cell is partly crystallised if its cations' strongest Bragg peak is over half a perfect crystal's. Glassy ones have 0.15 to 0.4 of it, and some lie between.", "The hybrid's gaps of these glasses can miss those of real films by about 2 eV either way. Silica's is 9.9 eV against a measured 8.9 (Afanas'ev and Stesmans, 2000), and MgO's barriers on GaN are 2.3 eV for holes and 0.1 for electrons, against a measured 1.2 and 2.8 (Supardan and colleagues, 2019)."], "quench_ps": 13.8, "partly_crystallised": false, "strongest_bragg_peak_of_the_cations": 0.176, "barriers_ev": {"electrons": 2.011, "holes": 3.223}, "r2scan_gap_at_one_k_point_ev": 2.704, "largest_force_left_ev_angstrom": 0.082, "structure_from_learned_potential": {"lattice_angstrom": [[9.228, 5.328, 0.0], [-9.228, 5.328, 0.0], [0.0, 0.0, 46.572]], "sites_fractional": [["Si", 0.9989, 0.4983, 0.5883], ["Si", 0.1672, 0.8395, 0.5869], ["Si", 0.9923, 0.001, 0.5882], ["Si", 0.168, 0.3359, 0.5881], ["Si", 0.3347, 0.6749, 0.5905], ["Si", 0.3267, 0.1625, 0.5877], ["Si", 0.5018, 0.5061, 0.5906], ["Si", 0.6706, 0.842, 0.5878], ["Si", 0.5044, 0.0091, 0.5886], ["Si", 0.6677, 0.3335, 0.5886], ["Si", 0.8335, 0.6679, 0.59], ["Si", 0.8367, 0.1673, 0.5872], ["C", 0.1654, 0.6699, 0.5757], ["C", 0.3358, 0.0023, 0.5742], ["C", 0.1639, 0.1668, 0.5749], ["C", 0.3349, 0.5052, 0.5762], ["C", 0.5018, 0.84, 0.5757], ["C", 0.4978, 0.3338, 0.577], ["C", 0.6675, 0.6707, 0.576], ["C", 0.8327, 0.0026, 0.5727], ["C", 0.67, 0.1703, 0.5747], ["C", 0.8315, 0.4998, 0.5752], ["C", 0.9992, 0.8367, 0.5751], ["C", 0.0015, 0.3346, 0.5744], ["Si", 0.1664, 0.6671, 0.5348], ["Si", 0.334, 0.0001, 0.5339], ["Si", 0.1658, 0.1665, 0.5344], ["Si", 0.334, 0.5013, 0.5351], ["Si", 0.5002, 0.8346, 0.5348], ["Si", 0.4996, 0.3338, 0.5351], ["Si", 0.6667, 0.6673, 0.535], ["Si", 0.8332, 0.0002, 0.5334], ["Si", 0.6673, 0.1671, 0.5342], ["Si", 0.8327, 0.4997, 0.5347], ["Si", 0.9993, 0.8337, 0.5345], ["Si", 0.0002, 0.3335, 0.5341], ["C", 0.1667, 0.5, 0.521], ["C", 0.3333, 0.8333, 0.521], ["C", 0.1667, 1.0, 0.521], ["C", 0.3333, 0.3333, 0.521], ["C", 0.5, 0.6667, 0.521], ["C", 0.5, 0.1667, 0.521], ["C", 0.6667, 0.5, 0.521], ["C", 0.8333, 0.8333, 0.521], ["C", 0.6667, 1.0, 0.521], ["C", 0.8333, 0.3333, 0.521], ["C", 0.0, 0.6667, 0.521], ["C", 0.0, 0.1667, 0.521], ["Si", 0.1667, 0.5, 0.4803], ["Si", 0.3333, 0.8333, 0.4803], ["Si", 0.1667, 1.0, 0.4803], ["Si", 0.3333, 0.3333, 0.4803], ["Si", 0.5, 0.6667, 0.4803], ["Si", 0.5, 0.1667, 0.4803], ["Si", 0.6667, 0.5, 0.4803], ["Si", 0.8333, 0.8333, 0.4803], ["Si", 0.6667, 1.0, 0.4803], ["Si", 0.8333, 0.3333, 0.4803], ["Si", 0.0, 0.6667, 0.4803], ["Si", 0.0, 0.1667, 0.4803], ["C", 0.1667, 0.6667, 0.4668], ["C", 0.3333, 0.0, 0.4668], ["C", 0.1667, 0.1667, 0.4668], ["C", 0.3333, 0.5, 0.4668], ["C", 0.5, 0.8333, 0.4668], ["C", 0.5, 0.3333, 0.4668], ["C", 0.6667, 0.6667, 0.4668], ["C", 0.8333, 0.0, 0.4668], ["C", 0.6667, 0.1667, 0.4668], ["C", 0.8333, 0.5, 0.4668], ["C", 0.0, 0.8333, 0.4668], ["C", 0.0, 0.3333, 0.4668], ["Si", 0.1667, 0.6667, 0.4262], ["Si", 0.3333, 0.0, 0.4262], ["Si", 0.1667, 0.1667, 0.4262], ["Si", 0.3333, 0.5, 0.4262], ["Si", 0.5, 0.8333, 0.4262], ["Si", 0.5, 0.3333, 0.4262], ["Si", 0.6667, 0.6667, 0.4262], ["Si", 0.8333, 0.0, 0.4262], ["Si", 0.6667, 0.1667, 0.4262], ["Si", 0.8333, 0.5, 0.4262], ["Si", 0.0, 0.8333, 0.4262], ["Si", 0.0, 0.3333, 0.4262], ["C", 1.0, 0.5, 0.4128], ["C", 0.1667, 0.8333, 0.4128], ["C", 0.0, 0.0, 0.4128], ["C", 0.1667, 0.3333, 0.4128], ["C", 0.3333, 0.6667, 0.4128], ["C", 0.3333, 0.1667, 0.4128], ["C", 0.5, 0.5, 0.4128], ["C", 0.6667, 0.8333, 0.4128], ["C", 0.5, 1.0, 0.4128], ["C", 0.6667, 0.3333, 0.4128], ["C", 0.8333, 0.6667, 0.4128], ["C", 0.8333, 0.1667, 0.4128], ["Si", 1.0, 0.5, 0.3722], ["Si", 0.1667, 0.8333, 0.3722], ["Si", 0.0, 0.0, 0.3722], ["Si", 0.1667, 0.3333, 0.3722], ["Si", 0.3333, 0.6667, 0.3722], ["Si", 0.3333, 0.1667, 0.3722], ["Si", 0.5, 0.5, 0.3722], ["Si", 0.6667, 0.8333, 0.3722], ["Si", 0.5, 1.0, 0.3722], ["Si", 0.6667, 0.3333, 0.3722], ["Si", 0.8333, 0.6667, 0.3722], ["Si", 0.8333, 0.1667, 0.3722], ["C", 0.1667, 0.6667, 0.3586], ["C", 0.3333, 0.0, 0.3586], ["C", 0.1667, 0.1667, 0.3586], ["C", 0.3333, 0.5, 0.3586], ["C", 0.5, 0.8333, 0.3586], ["C", 0.5, 0.3333, 0.3586], ["C", 0.6667, 0.6667, 0.3586], ["C", 0.8333, 0.0, 0.3586], ["C", 0.6667, 0.1667, 0.3586], ["C", 0.8333, 0.5, 0.3586], ["C", 0.0, 0.8333, 0.3586], ["C", 0.0, 0.3333, 0.3586], ["H", 0.1667, 0.6667, 0.3357], ["H", 0.3333, 0.0, 0.3357], ["H", 0.1667, 0.1667, 0.3357], ["H", 0.3333, 0.5, 0.3357], ["H", 0.5, 0.8333, 0.3357], ["H", 0.5, 0.3333, 0.3357], ["H", 0.6667, 0.6667, 0.3357], ["H", 0.8333, 0.0, 0.3357], ["H", 0.6667, 0.1667, 0.3357], ["H", 0.8333, 0.5, 0.3357], ["H", 0.0, 0.8333, 0.3357], ["H", 0.0, 0.3333, 0.3357], ["Si", 0.9955, 0.5006, 0.9989], ["Si", 0.1648, 0.8346, 0.9996], ["Si", 0.0018, 0.0012, 0.9994], ["Si", 0.1675, 0.3394, 0.0019], ["Si", 0.3312, 0.6625, 0.0004], ["Si", 0.3351, 0.1728, 0.0012], ["Si", 0.4979, 0.4952, 0.0017], ["Si", 0.668, 0.8312, 0.0], ["Si", 0.4983, 0.0035, 0.9978], ["Si", 0.6575, 0.3338, 0.0001], ["Si", 0.8313, 0.6708, 0.0009], ["Si", 0.8327, 0.1665, 0.9992], ["C", 0.1646, 0.6661, 0.0126], ["C", 0.3326, 0.0019, 0.0129], ["C", 0.1662, 0.1698, 0.0132], ["C", 0.3347, 0.5012, 0.015], ["C", 0.4996, 0.8348, 0.0111], ["C", 0.4981, 0.333, 0.0161], ["C", 0.6639, 0.6653, 0.0141], ["C", 0.833, 0.0, 0.0131], ["C", 0.6656, 0.1685, 0.0122], ["C", 0.8294, 0.501, 0.0122], ["C", 0.9991, 0.8341, 0.0138], ["C", 0.9974, 0.3351, 0.0133], ["Si", 0.166, 0.6663, 0.0537], ["Si", 0.3335, 0.0004, 0.0537], ["Si", 0.1665, 0.167, 0.0541], ["Si", 0.3337, 0.5002, 0.0549], ["Si", 0.5001, 0.834, 0.0533], ["Si", 0.4998, 0.333, 0.0553], ["Si", 0.6663, 0.6665, 0.0545], ["Si", 0.8333, 0.0, 0.0538], ["Si", 0.6662, 0.1668, 0.0535], ["Si", 0.8327, 0.5001, 0.0537], ["Si", 0.9999, 0.8336, 0.0541], ["Si", 0.9992, 0.3337, 0.054], ["C", 0.1667, 0.5, 0.0675], ["C", 0.3333, 0.8333, 0.0675], ["C", 0.1667, 1.0, 0.0675], ["C", 0.3333, 0.3333, 0.0675], ["C", 0.5, 0.6667, 0.0675], ["C", 0.5, 0.1667, 0.0675], ["C", 0.6667, 0.5, 0.0675], ["C", 0.8333, 0.8333, 0.0675], ["C", 0.6667, 1.0, 0.0675], ["C", 0.8333, 0.3333, 0.0675], ["C", 0.0, 0.6667, 0.0675], ["C", 0.0, 0.1667, 0.0675], ["Si", 0.1667, 0.5, 0.1081], ["Si", 0.3333, 0.8333, 0.1081], ["Si", 0.1667, 1.0, 0.1081], ["Si", 0.3333, 0.3333, 0.1081], ["Si", 0.5, 0.6667, 0.1081], ["Si", 0.5, 0.1667, 0.1081], ["Si", 0.6667, 0.5, 0.1081], ["Si", 0.8333, 0.8333, 0.1081], ["Si", 0.6667, 1.0, 0.1081], ["Si", 0.8333, 0.3333, 0.1081], ["Si", 0.0, 0.6667, 0.1081], ["Si", 0.0, 0.1667, 0.1081], ["C", 0.1667, 0.6667, 0.1217], ["C", 0.3333, 0.0, 0.1217], ["C", 0.1667, 0.1667, 0.1217], ["C", 0.3333, 0.5, 0.1217], ["C", 0.5, 0.8333, 0.1217], ["C", 0.5, 0.3333, 0.1217], ["C", 0.6667, 0.6667, 0.1217], ["C", 0.8333, 0.0, 0.1217], ["C", 0.6667, 0.1667, 0.1217], ["C", 0.8333, 0.5, 0.1217], ["C", 0.0, 0.8333, 0.1217], ["C", 0.0, 0.3333, 0.1217], ["Si", 0.1667, 0.6667, 0.1622], ["Si", 0.3333, 0.0, 0.1622], ["Si", 0.1667, 0.1667, 0.1622], ["Si", 0.3333, 0.5, 0.1622], ["Si", 0.5, 0.8333, 0.1622], ["Si", 0.5, 0.3333, 0.1622], ["Si", 0.6667, 0.6667, 0.1622], ["Si", 0.8333, 0.0, 0.1622], ["Si", 0.6667, 0.1667, 0.1622], ["Si", 0.8333, 0.5, 0.1622], ["Si", 0.0, 0.8333, 0.1622], ["Si", 0.0, 0.3333, 0.1622], ["C", 1.0, 0.5, 0.1756], ["C", 0.1667, 0.8333, 0.1756], ["C", 0.0, 0.0, 0.1756], ["C", 0.1667, 0.3333, 0.1756], ["C", 0.3333, 0.6667, 0.1756], ["C", 0.3333, 0.1667, 0.1756], ["C", 0.5, 0.5, 0.1756], ["C", 0.6667, 0.8333, 0.1756], ["C", 0.5, 1.0, 0.1756], ["C", 0.6667, 0.3333, 0.1756], ["C", 0.8333, 0.6667, 0.1756], ["C", 0.8333, 0.1667, 0.1756], ["Si", 1.0, 0.5, 0.2163], ["Si", 0.1667, 0.8333, 0.2163], ["Si", 0.0, 0.0, 0.2163], ["Si", 0.1667, 0.3333, 0.2163], ["Si", 0.3333, 0.6667, 0.2163], ["Si", 0.3333, 0.1667, 0.2163], ["Si", 0.5, 0.5, 0.2163], ["Si", 0.6667, 0.8333, 0.2163], ["Si", 0.5, 1.0, 0.2163], ["Si", 0.6667, 0.3333, 0.2163], ["Si", 0.8333, 0.6667, 0.2163], ["Si", 0.8333, 0.1667, 0.2163], ["C", 0.1667, 0.6667, 0.2298], ["C", 0.3333, 0.0, 0.2298], ["C", 0.1667, 0.1667, 0.2298], ["C", 0.3333, 0.5, 0.2298], ["C", 0.5, 0.8333, 0.2298], ["C", 0.5, 0.3333, 0.2298], ["C", 0.6667, 0.6667, 0.2298], ["C", 0.8333, 0.0, 0.2298], ["C", 0.6667, 0.1667, 0.2298], ["C", 0.8333, 0.5, 0.2298], ["C", 0.0, 0.8333, 0.2298], ["C", 0.0, 0.3333, 0.2298], ["H", 0.1667, 0.6667, 0.2528], ["H", 0.3333, 0.0, 0.2528], ["H", 0.1667, 0.1667, 0.2528], ["H", 0.3333, 0.5, 0.2528], ["H", 0.5, 0.8333, 0.2528], ["H", 0.5, 0.3333, 0.2528], ["H", 0.6667, 0.6667, 0.2528], ["H", 0.8333, 0.0, 0.2528], ["H", 0.6667, 0.1667, 0.2528], ["H", 0.8333, 0.5, 0.2528], ["H", 0.0, 0.8333, 0.2528], ["H", 0.0, 0.3333, 0.2528], ["O", 0.0274, 0.0691, 0.8084], ["O", 0.1273, 0.3803, 0.6694], ["O", 0.1889, 0.0306, 0.7795], ["O", 0.3939, 0.0794, 0.8829], ["B", 0.7715, 0.8969, 0.9094], ["B", 0.2771, 0.9381, 0.8893], ["B", 0.4732, 0.4316, 0.9038], ["O", 0.1928, 0.9555, 0.9105], ["Mg", 0.9673, 0.1732, 0.8769], ["Mg", 0.9437, 0.33, 0.6513], ["B", 0.1657, 0.6765, 0.7344], ["Mg", 0.6974, 0.4114, 0.6725], ["B", 0.8372, 0.0087, 0.6337], ["B", 0.5448, 0.1319, 0.8723], ["B", 0.5593, 0.0654, 0.7385], ["O", 0.8256, 0.3746, 0.926], ["O", 0.5345, 0.4287, 0.7549], ["B", 0.9432, 0.506, 0.9359], ["O", 0.6226, 0.3276, 0.9649], ["Mg", 0.5715, 0.1234, 0.818], ["B", 0.7317, 0.3826, 0.8509], ["O", 0.6581, 0.308, 0.6246], ["O", 0.534, 0.1961, 0.6659], ["B", 0.0001, 0.6236, 0.6933], ["B", 0.1763, 0.8996, 0.6882], ["Mg", 0.5128, 0.8025, 0.6483], ["Mg", 0.0215, 0.8048, 0.934], ["O", 0.7258, 0.3465, 0.7112], ["O", 0.3925, 0.3779, 0.8797], ["O", 0.4298, 0.6535, 0.8757], ["Mg", 0.3982, 0.1363, 0.6982], ["O", 0.5557, 0.0255, 0.8569], ["O", 0.2523, 0.8104, 0.8783], ["B", 0.2526, 0.4978, 0.9524], ["O", 0.4736, 0.7599, 0.821], ["O", 0.4678, 0.6227, 0.669], ["Mg", 0.2533, 0.1694, 0.8876], ["O", 0.5567, 0.5795, 0.9086], ["O", 0.6455, 0.1966, 0.8992], ["O", 0.8231, 0.8133, 0.9244], ["Mg", 0.0046, 0.661, 0.641], ["B", 0.0826, 0.366, 0.8368], ["Mg", 0.2128, 0.4569, 0.7064], ["O", 0.6374, 0.8268, 0.8976], ["Mg", 0.9833, 0.1388, 0.942], ["B", 0.2102, 0.3588, 0.6505], ["O", 0.8445, 0.6629, 0.624], ["B", 0.1467, 0.1623, 0.8305], ["O", 0.0426, 0.3726, 0.8952], ["O", 0.2301, 0.0052, 0.6664], ["O", 0.1718, 0.7426, 0.7595], ["O", 0.4853, 0.9261, 0.7464], ["O", 0.8434, 0.1511, 0.6225], ["B", 0.761, 0.3353, 0.8994], ["O", 0.0283, 0.3478, 0.7259], ["O", 0.3256, 0.3758, 0.7228], ["O", 0.2679, 0.6577, 0.7203], ["O", 0.9973, 0.4904, 0.6229], ["O", 0.8291, 0.6919, 0.9649], ["Mg", 0.9672, 0.7031, 0.7648], ["B", 0.49, 0.3407, 0.9545], ["B", 0.7428, 0.2314, 0.7084], ["O", 0.1733, 0.3643, 0.9666], ["Mg", 0.3209, 0.0146, 0.946], ["O", 0.1592, 0.3275, 0.6227], ["O", 0.6752, 0.9989, 0.8033], ["O", 0.584, 0.5079, 0.6767], ["O", 0.3591, 0.1974, 0.9658], ["O", 0.0985, 0.1171, 0.859], ["O", 0.4875, 0.144, 0.7372], ["O", 0.8272, 0.5146, 0.7765], ["O", 0.6798, 0.2802, 0.7919], ["B", 0.2915, 0.0815, 0.8022], ["O", 0.4936, 0.4661, 0.9671], ["O", 0.3363, 0.3647, 0.6586], ["B", 0.4336, 0.4111, 0.7388], ["O", 0.3887, 0.0376, 0.7989], ["O", 0.9154, 0.5205, 0.6744], ["O", 0.2778, 0.1572, 0.8241], ["O", 0.1826, 0.3222, 0.8273], ["O", 0.7843, 0.1911, 0.6828], ["B", 0.147, 0.3665, 0.9103], ["Mg", 0.6609, 0.3466, 0.7521], ["Mg", 0.4245, 0.8196, 0.8596], ["O", 0.1692, 0.8615, 0.6234], ["Mg", 0.0821, 0.5739, 0.881], ["O", 0.795, 0.4662, 0.8276], ["O", 0.5977, 0.2605, 0.8517], ["O", 0.2349, 0.9483, 0.7137], ["Mg", 0.3127, 0.9538, 0.7576], ["O", 0.6847, 0.8139, 0.9647], ["O", 0.142, 0.2371, 0.9138], ["B", 0.4692, 0.4937, 0.654], ["O", 0.4972, 0.0191, 0.9625], ["O", 0.0774, 0.7609, 0.6794], ["O", 0.9389, 0.8604, 0.7769], ["Mg", 0.3309, 0.4825, 0.8521], ["O", 0.2996, 0.125, 0.6226], ["O", 0.7045, 0.1314, 0.7306], ["B", 0.5376, 0.6806, 0.894], ["O", 0.1656, 0.8451, 0.965], ["B", 0.2306, 0.9968, 0.6369], ["B", 0.0434, 0.9818, 0.7876], ["Mg", 0.8844, 0.133, 0.8062], ["O", 0.692, 0.8807, 0.6228], ["O", 0.2506, 0.4949, 0.9235], ["O", 0.321, 0.6299, 0.9657], ["Mg", 0.6757, 0.1817, 0.9443], ["O", 0.8339, 0.1658, 0.9641], ["O", 0.8129, 0.4273, 0.8765], ["O", 0.8541, 0.0402, 0.908], ["O", 0.8296, 0.014, 0.6639], ["O", 0.9489, 0.2692, 0.7763], ["B", 0.5582, 0.6128, 0.6903], ["O", 0.9857, 0.503, 0.9637], ["O", 0.9401, 0.2598, 0.8399], ["Mg", 0.4915, 0.7944, 0.7183], ["O", 0.0074, 0.0014, 0.9648], ["O", 0.5122, 0.0423, 0.6247], ["O", 0.4763, 0.3358, 0.9239], ["B", 0.9874, 0.3061, 0.751], ["O", 0.5177, 0.5204, 0.6252], ["O", 0.3457, 0.6989, 0.6243], ["O", 0.9598, 0.9998, 0.6227], ["O", 0.1493, 0.5061, 0.8462], ["O", 0.022, 0.6164, 0.7217], ["O", 0.5922, 0.9337, 0.6832], ["B", 0.7693, 0.4214, 0.7987], ["B", 0.7719, 0.7704, 0.952], ["B", 0.5613, 0.1761, 0.6387], ["O", 0.5856, 0.677, 0.7152], ["B", 0.5758, 0.8735, 0.8107], ["B", 0.7305, 0.0387, 0.6775], ["O", 0.0059, 0.6213, 0.9185]]}, "structure_after_r2scan": {"lattice_angstrom": [[9.228, 5.328, 0.0], [-9.228, 5.328, 0.0], [0.0, 0.0, 46.572]], "sites_fractional": [["Si", 0.9982, 0.4969, 0.5883], ["Si", 0.1662, 0.8374, 0.5867], ["Si", 0.992, 0.9994, 0.5881], ["Si", 0.1679, 0.3349, 0.5881], ["Si", 0.3342, 0.6726, 0.5904], ["Si", 0.326, 0.1607, 0.5879], ["Si", 0.5004, 0.5034, 0.5903], ["Si", 0.6698, 0.8396, 0.5873], ["Si", 0.5033, 0.0065, 0.588], ["Si", 0.667, 0.3319, 0.5883], ["Si", 0.8323, 0.6663, 0.5898], ["Si", 0.8355, 0.1653, 0.587], ["C", 0.165, 0.6683, 0.5758], ["C", 0.3348, 0.0006, 0.5742], ["C", 0.1636, 0.1658, 0.5752], ["C", 0.3343, 0.5035, 0.5761], ["C", 0.5009, 0.8378, 0.5754], ["C", 0.4971, 0.332, 0.577], ["C", 0.6662, 0.6686, 0.5759], ["C", 0.8323, 0.0011, 0.5726], ["C", 0.6693, 0.1686, 0.5745], ["C", 0.8311, 0.4986, 0.5752], ["C", 0.9986, 0.8353, 0.575], ["C", 0.0011, 0.3332, 0.5745], ["Si", 0.1663, 0.6668, 0.5348], ["Si", 0.3337, 0.9998, 0.5339], ["Si", 0.1659, 0.1663, 0.5345], ["Si", 0.3338, 0.501, 0.5351], ["Si", 0.5, 0.8342, 0.5347], ["Si", 0.4993, 0.3333, 0.5351], ["Si", 0.6665, 0.6669, 0.535], ["Si", 0.8332, 0.0001, 0.5334], ["Si", 0.6674, 0.1668, 0.5341], ["Si", 0.8326, 0.4995, 0.5347], ["Si", 0.9992, 0.8335, 0.5345], ["Si", 0.0001, 0.3332, 0.5343], ["C", 0.1667, 0.5, 0.521], ["C", 0.3333, 0.8333, 0.521], ["C", 0.1667, 1.0, 0.521], ["C", 0.3333, 0.3333, 0.521], ["C", 0.5, 0.6667, 0.521], ["C", 0.5, 0.1667, 0.521], ["C", 0.6667, 0.5, 0.521], ["C", 0.8333, 0.8333, 0.521], ["C", 0.6667, 1.0, 0.521], ["C", 0.8333, 0.3333, 0.521], ["C", 0.0, 0.6667, 0.521], ["C", 0.0, 0.1667, 0.521], ["Si", 0.1667, 0.5, 0.4803], ["Si", 0.3333, 0.8333, 0.4803], ["Si", 0.1667, 1.0, 0.4803], ["Si", 0.3333, 0.3333, 0.4803], ["Si", 0.5, 0.6667, 0.4803], ["Si", 0.5, 0.1667, 0.4803], ["Si", 0.6667, 0.5, 0.4803], ["Si", 0.8333, 0.8333, 0.4803], ["Si", 0.6667, 1.0, 0.4803], ["Si", 0.8333, 0.3333, 0.4803], ["Si", 0.0, 0.6667, 0.4803], ["Si", 0.0, 0.1667, 0.4803], ["C", 0.1667, 0.6667, 0.4668], ["C", 0.3333, 0.0, 0.4668], ["C", 0.1667, 0.1667, 0.4668], ["C", 0.3333, 0.5, 0.4668], ["C", 0.5, 0.8333, 0.4668], ["C", 0.5, 0.3333, 0.4668], ["C", 0.6667, 0.6667, 0.4668], ["C", 0.8333, 0.0, 0.4668], ["C", 0.6667, 0.1667, 0.4668], ["C", 0.8333, 0.5, 0.4668], ["C", 0.0, 0.8333, 0.4668], ["C", 0.0, 0.3333, 0.4668], ["Si", 0.1667, 0.6667, 0.4262], ["Si", 0.3333, 0.0, 0.4262], ["Si", 0.1667, 0.1667, 0.4262], ["Si", 0.3333, 0.5, 0.4262], ["Si", 0.5, 0.8333, 0.4262], ["Si", 0.5, 0.3333, 0.4262], ["Si", 0.6667, 0.6667, 0.4262], ["Si", 0.8333, 0.0, 0.4262], ["Si", 0.6667, 0.1667, 0.4262], ["Si", 0.8333, 0.5, 0.4262], ["Si", 0.0, 0.8333, 0.4262], ["Si", 0.0, 0.3333, 0.4262], ["C", 1.0, 0.5, 0.4128], ["C", 0.1667, 0.8333, 0.4128], ["C", 0.0, 0.0, 0.4128], ["C", 0.1667, 0.3333, 0.4128], ["C", 0.3333, 0.6667, 0.4128], ["C", 0.3333, 0.1667, 0.4128], ["C", 0.5, 0.5, 0.4128], ["C", 0.6667, 0.8333, 0.4128], ["C", 0.5, 1.0, 0.4128], ["C", 0.6667, 0.3333, 0.4128], ["C", 0.8333, 0.6667, 0.4128], ["C", 0.8333, 0.1667, 0.4128], ["Si", 1.0, 0.5, 0.3722], ["Si", 0.1667, 0.8333, 0.3722], ["Si", 0.0, 0.0, 0.3722], ["Si", 0.1667, 0.3333, 0.3722], ["Si", 0.3333, 0.6667, 0.3722], ["Si", 0.3333, 0.1667, 0.3722], ["Si", 0.5, 0.5, 0.3722], ["Si", 0.6667, 0.8333, 0.3722], ["Si", 0.5, 1.0, 0.3722], ["Si", 0.6667, 0.3333, 0.3722], ["Si", 0.8333, 0.6667, 0.3722], ["Si", 0.8333, 0.1667, 0.3722], ["C", 0.1667, 0.6667, 0.3586], ["C", 0.3333, 0.0, 0.3586], ["C", 0.1667, 0.1667, 0.3586], ["C", 0.3333, 0.5, 0.3586], ["C", 0.5, 0.8333, 0.3586], ["C", 0.5, 0.3333, 0.3586], ["C", 0.6667, 0.6667, 0.3586], ["C", 0.8333, 0.0, 0.3586], ["C", 0.6667, 0.1667, 0.3586], ["C", 0.8333, 0.5, 0.3586], ["C", 0.0, 0.8333, 0.3586], ["C", 0.0, 0.3333, 0.3586], ["H", 0.1667, 0.6667, 0.3357], ["H", 0.3333, 0.0, 0.3357], ["H", 0.1667, 0.1667, 0.3357], ["H", 0.3333, 0.5, 0.3357], ["H", 0.5, 0.8333, 0.3357], ["H", 0.5, 0.3333, 0.3357], ["H", 0.6667, 0.6667, 0.3357], ["H", 0.8333, 0.0, 0.3357], ["H", 0.6667, 0.1667, 0.3357], ["H", 0.8333, 0.5, 0.3357], ["H", 0.0, 0.8333, 0.3357], ["H", 0.0, 0.3333, 0.3357], ["Si", 0.9974, 0.498, 0.9993], ["Si", 0.166, 0.8323, 0.9997], ["Si", 0.003, 0.9987, 0.9997], ["Si", 0.1684, 0.3368, 0.0018], ["Si", 0.3324, 0.6596, 0.9998], ["Si", 0.3364, 0.17, 0.0013], ["Si", 0.4997, 0.4924, 0.0012], ["Si", 0.6711, 0.8289, 0.9995], ["Si", 0.5001, 0.0005, 0.9979], ["Si", 0.6602, 0.3315, 0.0005], ["Si", 0.8338, 0.6679, 0.0013], ["Si", 0.8345, 0.1638, 0.9994], ["C", 0.1666, 0.6642, 0.0125], ["C", 0.3338, 0.9994, 0.013], ["C", 0.1677, 0.1681, 0.0132], ["C", 0.3363, 0.499, 0.0147], ["C", 0.5013, 0.8317, 0.0106], ["C", 0.4997, 0.331, 0.016], ["C", 0.6652, 0.6626, 0.0139], ["C", 0.834, 0.9976, 0.0133], ["C", 0.6673, 0.1661, 0.0124], ["C", 0.8315, 0.4988, 0.0125], ["C", 0.0009, 0.8321, 0.0141], ["C", 0.9989, 0.3329, 0.0134], ["Si", 0.1665, 0.666, 0.0536], ["Si", 0.3337, 1.0, 0.0537], ["Si", 0.1668, 0.1668, 0.054], ["Si", 0.3341, 0.4998, 0.0546], ["Si", 0.5004, 0.8333, 0.0531], ["Si", 0.4999, 0.3328, 0.0552], ["Si", 0.6662, 0.6659, 0.0543], ["Si", 0.8333, 0.9994, 0.0537], ["Si", 0.6665, 0.1664, 0.0535], ["Si", 0.8329, 0.4997, 0.0538], ["Si", 0.0002, 0.8333, 0.0542], ["Si", 0.9995, 0.3332, 0.054], ["C", 0.1667, 0.5, 0.0675], ["C", 0.3333, 0.8333, 0.0675], ["C", 0.1667, 1.0, 0.0675], ["C", 0.3333, 0.3333, 0.0675], ["C", 0.5, 0.6667, 0.0675], ["C", 0.5, 0.1667, 0.0675], ["C", 0.6667, 0.5, 0.0675], ["C", 0.8333, 0.8333, 0.0675], ["C", 0.6667, 1.0, 0.0675], ["C", 0.8333, 0.3333, 0.0675], ["C", 0.0, 0.6667, 0.0675], ["C", 0.0, 0.1667, 0.0675], ["Si", 0.1667, 0.5, 0.1081], ["Si", 0.3333, 0.8333, 0.1081], ["Si", 0.1667, 1.0, 0.1081], ["Si", 0.3333, 0.3333, 0.1081], ["Si", 0.5, 0.6667, 0.1081], ["Si", 0.5, 0.1667, 0.1081], ["Si", 0.6667, 0.5, 0.1081], ["Si", 0.8333, 0.8333, 0.1081], ["Si", 0.6667, 1.0, 0.1081], ["Si", 0.8333, 0.3333, 0.1081], ["Si", 0.0, 0.6667, 0.1081], ["Si", 0.0, 0.1667, 0.1081], ["C", 0.1667, 0.6667, 0.1217], ["C", 0.3333, 0.0, 0.1217], ["C", 0.1667, 0.1667, 0.1217], ["C", 0.3333, 0.5, 0.1217], ["C", 0.5, 0.8333, 0.1217], ["C", 0.5, 0.3333, 0.1217], ["C", 0.6667, 0.6667, 0.1217], ["C", 0.8333, 0.0, 0.1217], ["C", 0.6667, 0.1667, 0.1217], ["C", 0.8333, 0.5, 0.1217], ["C", 0.0, 0.8333, 0.1217], ["C", 0.0, 0.3333, 0.1217], ["Si", 0.1667, 0.6667, 0.1622], ["Si", 0.3333, 0.0, 0.1622], ["Si", 0.1667, 0.1667, 0.1622], ["Si", 0.3333, 0.5, 0.1622], ["Si", 0.5, 0.8333, 0.1622], ["Si", 0.5, 0.3333, 0.1622], ["Si", 0.6667, 0.6667, 0.1622], ["Si", 0.8333, 0.0, 0.1622], ["Si", 0.6667, 0.1667, 0.1622], ["Si", 0.8333, 0.5, 0.1622], ["Si", 0.0, 0.8333, 0.1622], ["Si", 0.0, 0.3333, 0.1622], ["C", 1.0, 0.5, 0.1756], ["C", 0.1667, 0.8333, 0.1756], ["C", 0.0, 0.0, 0.1756], ["C", 0.1667, 0.3333, 0.1756], ["C", 0.3333, 0.6667, 0.1756], ["C", 0.3333, 0.1667, 0.1756], ["C", 0.5, 0.5, 0.1756], ["C", 0.6667, 0.8333, 0.1756], ["C", 0.5, 1.0, 0.1756], ["C", 0.6667, 0.3333, 0.1756], ["C", 0.8333, 0.6667, 0.1756], ["C", 0.8333, 0.1667, 0.1756], ["Si", 1.0, 0.5, 0.2163], ["Si", 0.1667, 0.8333, 0.2163], ["Si", 0.0, 0.0, 0.2163], ["Si", 0.1667, 0.3333, 0.2163], ["Si", 0.3333, 0.6667, 0.2163], ["Si", 0.3333, 0.1667, 0.2163], ["Si", 0.5, 0.5, 0.2163], ["Si", 0.6667, 0.8333, 0.2163], ["Si", 0.5, 1.0, 0.2163], ["Si", 0.6667, 0.3333, 0.2163], ["Si", 0.8333, 0.6667, 0.2163], ["Si", 0.8333, 0.1667, 0.2163], ["C", 0.1667, 0.6667, 0.2298], ["C", 0.3333, 0.0, 0.2298], ["C", 0.1667, 0.1667, 0.2298], ["C", 0.3333, 0.5, 0.2298], ["C", 0.5, 0.8333, 0.2298], ["C", 0.5, 0.3333, 0.2298], ["C", 0.6667, 0.6667, 0.2298], ["C", 0.8333, 0.0, 0.2298], ["C", 0.6667, 0.1667, 0.2298], ["C", 0.8333, 0.5, 0.2298], ["C", 0.0, 0.8333, 0.2298], ["C", 0.0, 0.3333, 0.2298], ["H", 0.1667, 0.6667, 0.2528], ["H", 0.3333, 0.0, 0.2528], ["H", 0.1667, 0.1667, 0.2528], ["H", 0.3333, 0.5, 0.2528], ["H", 0.5, 0.8333, 0.2528], ["H", 0.5, 0.3333, 0.2528], ["H", 0.6667, 0.6667, 0.2528], ["H", 0.8333, 0.0, 0.2528], ["H", 0.6667, 0.1667, 0.2528], ["H", 0.8333, 0.5, 0.2528], ["H", 0.0, 0.8333, 0.2528], ["H", 0.0, 0.3333, 0.2528], ["O", 0.0367, 0.0415, 0.8101], ["O", 0.1173, 0.3711, 0.6697], ["O", 0.1986, 0.0014, 0.7818], ["O", 0.4103, 0.0614, 0.8832], ["B", 0.786, 0.886, 0.9082], ["B", 0.2934, 0.9203, 0.8892], ["B", 0.4866, 0.4152, 0.9026], ["O", 0.205, 0.9383, 0.9095], ["Mg", 0.9784, 0.1583, 0.8777], ["Mg", 0.9396, 0.3245, 0.6501], ["B", 0.1681, 0.6684, 0.7335], ["Mg", 0.6929, 0.4002, 0.6736], ["B", 0.8354, 0.0034, 0.6334], ["B", 0.5608, 0.1145, 0.8725], ["B", 0.5731, 0.0488, 0.7402], ["O", 0.8341, 0.3646, 0.9262], ["O", 0.5211, 0.4012, 0.7565], ["B", 0.9516, 0.4962, 0.9359], ["O", 0.6272, 0.3235, 0.9653], ["Mg", 0.5888, 0.1072, 0.8184], ["B", 0.7473, 0.3653, 0.8507], ["O", 0.6585, 0.3041, 0.6243], ["O", 0.54, 0.1888, 0.6657], ["B", 0.9972, 0.6187, 0.6932], ["B", 0.1844, 0.8881, 0.6878], ["Mg", 0.5142, 0.8022, 0.6476], ["Mg", 0.0291, 0.7894, 0.933], ["O", 0.7194, 0.3309, 0.7122], ["O", 0.4029, 0.3557, 0.8791], ["O", 0.4549, 0.6362, 0.8714], ["Mg", 0.4163, 0.1072, 0.6987], ["O", 0.5732, 0.0091, 0.8571], ["O", 0.2704, 0.7925, 0.8784], ["B", 0.2622, 0.4922, 0.952], ["O", 0.4761, 0.7501, 0.8171], ["O", 0.4803, 0.6278, 0.6687], ["Mg", 0.2635, 0.1488, 0.8885], ["O", 0.5789, 0.5636, 0.9052], ["O", 0.6601, 0.1821, 0.8992], ["O", 0.835, 0.8051, 0.9245], ["Mg", 0.9982, 0.6568, 0.6408], ["B", 0.0961, 0.3435, 0.837], ["Mg", 0.2011, 0.446, 0.7067], ["O", 0.6631, 0.811, 0.8926], ["Mg", 0.9862, 0.1346, 0.9424], ["B", 0.2068, 0.3579, 0.6509], ["O", 0.8413, 0.6619, 0.6238], ["B", 0.1549, 0.1353, 0.832], ["O", 0.0552, 0.3576, 0.8967], ["O", 0.2417, 0.9969, 0.6667], ["O", 0.1773, 0.7252, 0.7597], ["O", 0.5027, 0.9089, 0.7481], ["O", 0.8415, 0.1476, 0.6225], ["B", 0.7752, 0.3207, 0.8992], ["O", 0.017, 0.3501, 0.7272], ["O", 0.3117, 0.3822, 0.7286], ["O", 0.2674, 0.6513, 0.7181], ["O", 0.9949, 0.4883, 0.623], ["O", 0.8351, 0.6864, 0.9653], ["Mg", 0.9722, 0.6852, 0.7638], ["B", 0.4951, 0.3343, 0.9547], ["B", 0.7484, 0.2232, 0.7094], ["O", 0.1744, 0.3605, 0.9663], ["Mg", 0.3255, 0.0088, 0.9462], ["O", 0.1616, 0.3282, 0.6229], ["O", 0.6898, 0.9862, 0.8022], ["O", 0.5833, 0.5, 0.6762], ["O", 0.3626, 0.192, 0.9658], ["O", 0.1056, 0.0953, 0.8605], ["O", 0.4939, 0.1205, 0.739], ["O", 0.8274, 0.4991, 0.7762], ["O", 0.6899, 0.2631, 0.7916], ["B", 0.3008, 0.0532, 0.8045], ["O", 0.4957, 0.4603, 0.9666], ["O", 0.3335, 0.3699, 0.6605], ["B", 0.4196, 0.399, 0.7426], ["O", 0.4016, 0.014, 0.8009], ["O", 0.9082, 0.515, 0.675], ["O", 0.2851, 0.127, 0.8265], ["O", 0.1932, 0.2956, 0.8275], ["O", 0.7871, 0.1852, 0.6833], ["B", 0.1627, 0.3522, 0.911], ["Mg", 0.6558, 0.3299, 0.7531], ["Mg", 0.4401, 0.802, 0.8577], ["O", 0.1686, 0.858, 0.6233], ["Mg", 0.1021, 0.5588, 0.8816], ["O", 0.8091, 0.4491, 0.8273], ["O", 0.6128, 0.2438, 0.8517], ["O", 0.247, 0.9269, 0.7132], ["Mg", 0.3268, 0.9322, 0.7598], ["O", 0.6939, 0.8121, 0.9642], ["O", 0.1549, 0.2218, 0.9147], ["B", 0.4696, 0.492, 0.6539], ["O", 0.5003, 0.0146, 0.9626], ["O", 0.0765, 0.7538, 0.6788], ["O", 0.947, 0.8437, 0.776], ["Mg", 0.3457, 0.4572, 0.8509], ["O", 0.3, 0.1217, 0.623], ["O", 0.717, 0.1222, 0.7314], ["B", 0.5627, 0.6646, 0.8899], ["O", 0.168, 0.8418, 0.965], ["B", 0.2352, 0.9925, 0.6369], ["B", 0.0529, 0.9578, 0.7886], ["Mg", 0.8992, 0.1115, 0.8062], ["O", 0.6908, 0.8781, 0.6223], ["O", 0.2704, 0.4834, 0.9231], ["O", 0.3243, 0.6251, 0.9649], ["Mg", 0.679, 0.1763, 0.945], ["O", 0.8363, 0.1612, 0.9644], ["O", 0.8292, 0.4104, 0.876], ["O", 0.8605, 0.03, 0.9086], ["O", 0.826, 0.0054, 0.6637], ["O", 0.9771, 0.2515, 0.777], ["B", 0.5653, 0.6088, 0.6899], ["O", 0.988, 0.4974, 0.9641], ["O", 0.9527, 0.2395, 0.8401], ["Mg", 0.492, 0.7792, 0.7175], ["O", 0.008, 0.9977, 0.9653], ["O", 0.5115, 0.0377, 0.6242], ["O", 0.4848, 0.3234, 0.924], ["B", 0.9957, 0.2988, 0.7521], ["O", 0.5123, 0.5123, 0.625], ["O", 0.346, 0.6949, 0.6243], ["O", 0.9589, 0.9973, 0.6226], ["O", 0.1653, 0.4831, 0.8468], ["O", 0.023, 0.6155, 0.7217], ["O", 0.59, 0.9311, 0.6834], ["B", 0.778, 0.4049, 0.7984], ["B", 0.7834, 0.7689, 0.9523], ["B", 0.5642, 0.1713, 0.638], ["O", 0.5936, 0.669, 0.7152], ["B", 0.5839, 0.8606, 0.8074], ["B", 0.7301, 0.0331, 0.6776], ["O", 0.0192, 0.6089, 0.9179]]}, "definitions": "The barrier for holes is the channel's valence edge less the insulator's, and that for electrons is the insulator's conduction edge less the channel's. By our own rule, the glass's valence edge passes over one filled level for every 20 anions, which in oxides usually puts it 0.2 to 0.7 eV under the highest, and with nitrogen can put it further. Its conduction edge passes over up to as many empty levels that are spread over fewer than ten atoms.", "run_times": ["r²SCAN and HSE06 on the channel's crystal (8 atoms): 8 s on 16 vCPUs (Intel Xeon).", "melt, quench and vibrations of the glass with PET-MAD, 6 runs (131 atoms): 1,390 to 1,945 s each on 4 vCPUs (Intel Xeon).", "r²SCAN relaxation of the glass in the DFT code, 6 runs (131 atoms): 235 to 825 s each on 16 vCPUs (AMD EPYC).", "levels of the glass in the DFT code, once with HSE06 and twice with dielectric-dependent PBE0, 6 runs (131 atoms): 247 to 643 s each on 16 vCPUs (AMD EPYC, Intel Xeon).", "melt and quench of the insulator on the channel with PET-MAD, 10 runs (302 atoms): 1,370 to 2,985 s each on 16 vCPUs (AMD EPYC, Intel Xeon).", "r²SCAN relaxation of the stack in the DFT code, 10 runs (398 atoms): 210 to 527 s each on 16 vCPUs (AMD EPYC, Intel Xeon)."]}